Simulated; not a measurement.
{"material": "Im-3m Cr(100) on P6₃mc MoN(10-10)", "family": "joints between two conductors", "design": {"substrate": "MoN", "film": "Cr", "fit": 1}, "method": "One abrupt interface between two stoichiometric slabs in vacuum, at 0 K, with the film strained to the substrate. Indices are on the axes of each space group's standard setting. Each crystal was relaxed beforehand in r²SCAN+rVV10 in VASP. The learned potential PET-MAD ranked its faces and endings, and with D3 chose the arrangement, and but for magnetic metals and some other magnets set the film's thinning and inner displacements and each slab's far face, which DFT holds as they are. r²SCAN+rVV10 in our DFT code (PAW, 480 eV, dipole correction) relaxed up to 6 Å on each side of the interface, and the same atoms of each slab alone, for up to three pairs of endings. The values are those of the pair with the highest work of separation less the cost of its two cuts, which is the potential's less what the bare slabs gain in DFT. That pair's bare substrate is then looked up in a table, made once beforehand, of the slabs that this library's calculations relaxed for the same cut of that face. The lowest in the same cell and on the same k-mesh is taken, unless one on another mesh, or in a smaller cell that tiles this one, is clearly lower. Any with more paired anions is passed over. The table's slab is run as it stands, in this cell and on this k-mesh, and here it's 0.17 J/m² lower than the search's own. So the work of separation, the substrate's bare levels and the contact potential are that slab's. The bare film is the search's own, and may not be its lowest.", "check_against_measurements": {"summary": "The works were compared with published values for 30 pairs. The 6 pairs of solid elements, whose values rest on estimated surface energies, were 0.27 J/m² off (root mean square), but the 24 of a metal on a carbide, nitride or boride, mostly measured as liquid drops and then raised by 28% (the median by which the solid metals' calculated surface energies exceed their liquids' measured surface tensions), were 1.3 J/m² too high on average, and their differences hardly beat predicting none (1.15 against 1.26 J/m²). The work functions of 41 faces, nearly all of elements, were 0.31 eV off, and 0.11 eV too low on average. Works between other compounds, and the distance, are unchecked. About a fifth of the library was added after this comparison: most of its magnets, ordered alloys and semimetals, every crystal of over 24 atoms, and those with Pr, Nd or a noble gas.", "properties": {"work of separation": {"bar": "missed, with an error in a change of 1.18 J/m², against a bar of 0.45 and 1.44 for predicting no change", "least_change_taken_as_resolved": "1.45 J/m²"}, "contact potential": {"bar": "missed, with an error in a change of 0.41 eV, against a bar of 0.30 and 0.82 for predicting no change", "least_change_taken_as_resolved": "0.45 eV"}}}, "warnings": ["r²SCAN makes chromium's moments several times too large, and its real order is a spin-density wave, so these values needn't be real chromium's.", "Chromium's calculated lattice constant is 2.3% over the measured one, so the strains aren't real chromium's.", "Nothing tests how far the two crystals would react in time, or whether this interface could be grown. Other faces, endings or oxygen contents can give very different values."], "caution": "Some of these results are doubtful; see the notes after them.", "substrate": {"formula": "MoN", "space_group": "P6_3mc", "lattice_lengths_A": [5.733, 5.733, 5.637], "face": "(10-10)", "cells_in_the_ending": 1, "outer_planes_before_relaxing": "N₂, Mo₄ at 0.8 Å, N₂ at 1.7 Å, N₂ at 2.5 Å", "on_the_relaxed_bare_face": "each element's outermost atom lies at a depth of 0.0 Å for N and 0.7 Å for Mo", "bare_work_function_eV": 4.8}, "film": {"formula": "Cr", "space_group": "Im-3m", "lattice_lengths_A": [2.951, 2.951, 2.951], "face": "(100)", "cells_in_the_ending": 1, "outer_planes_before_relaxing": "Cr, Cr at 1.5 Å, Cr at 3.0 Å", "space_group_note": "The group is that without the spins. The cell was relaxed in a magnetic order of lower symmetry.", "note": "The lattice lengths are the unstrained crystal's, and the bare levels the strained film's.", "bare_work_function_eV": 3.79}, "fit": "4 cells of Cr(100) on 1 of MoN(10-10), with [001] along [0001], in 32.3 Å² and 80 atoms; the film is strained by −2.9% and −4.5% in the plane and +4.0% along its normal", "values": {"work_of_separation_J_per_m2": 4.03, "shortest_distance_across_A": 1.84, "contact_potential_eV": -1.01}, "standard_errors": {"work_of_separation_J_per_m2": 0.07, "contact_potential_eV": 0.19}, "definitions": {"work_of_separation_J_per_m2": "The energy to part the interface into two relaxed slabs, with the film still strained.", "shortest_distance_across_A": "The shortest distance between an atom of the substrate and one of the film.", "contact_potential_eV": "The film's work function less the substrate's, on the bare faces that join.", "standard_errors": "Rough allowances for tied endings or joined cells, a field in a slab, charge in r²SCAN's bands or a semimetal's gap on the k-mesh. They aren't statistical, and leave out the method's own error."}, "search": ["the learned potential PET-MAD, with D3's dispersion, relaxed 32 placings of 2 pairs of endings, and has a work of separation of 5.19 J/m² for this one, against its own bare slabs", "MoN ends, before relaxing and in one cell of its face, in N₂, Mo₄ at 0.8 Å, N₂ at 1.7 Å, N₂ at 2.5 Å", "Cr ends, before relaxing and in one cell of its face, in Cr, Cr at 1.5 Å, Cr at 3.0 Å", "the potential has no spin, and was given V in place of Cr", "in the search, magnetic Cr kept its bulk's structure throughout"], "other_endings": ["with MoN ending in another arrangement of the same planes, the search's own cells rank 0.04 J/m² behind in the same DFT, and that pair was taken no further", "another pair of endings ties with the first, in this ranking or in the potential's alone, so its values could have come first"], "bonding": "shortest distance across 1.84 Å (Cr–N, the film's atom first); contacts within 1.17 times their covalent radii and 0.7 Å of both atoms' shortest: Cr–N 6.2 per nm² at 1.84 Å, Cr–Mo 30.9 per nm² at 2.72–3.41 Å", "magnetism": ["bulk Cr is antiferromagnetic, with 2.7 µB on Cr, which came lowest from 3 collinear starts in VASP's r²SCAN before it was relaxed, by 293 meV for each magnetic atom; longer and non-collinear orders weren't tried, and the real crystal's may differ", "in our DFT code's spheres, which differ from VASP's, its magnetic atoms nearest the interface have 1.8 to 2.5 µB on Cr, against 3.2 µB on Cr at the bare face; inside the slab they have 2.3 µB on Cr", "Cr's cells are counted as magnetic ones, and its slab's moments needn't cancel", "with spins started as in the bulk, the joined cell has −4.0 µB, and its parts 0.0"], "moments_of_the_structures_atoms_bohr_magnetons": [0.0, 0.0, 0.0, 0.0, 0.0, 0.0, -0.0, 0.0, 0.0, 0.0, -0.0, -0.0, -0.01, 0.0, 0.0, 0.0, 0.0, -0.0, 0.01, 0.01, 0.01, 0.01, -0.0, 0.0, -0.0, -0.0, 0.0, -0.03, -0.0, -0.02, 0.0, 0.0, 0.0, 0.0, 0.01, 0.01, 0.06, 0.06, -0.01, -0.01, 0.03, 0.03, -0.17, -0.18, -0.29, -0.28, -0.03, -0.03, -3.21, 2.55, -2.35, 2.28, -2.18, 2.23, -2.1, 1.75, -3.21, 2.55, -2.35, 2.28, -2.17, 2.21, -2.06, 2.51, -3.21, 2.55, -2.35, 2.28, -2.18, 2.23, -2.12, 1.75, -3.21, 2.55, -2.35, 2.28, -2.16, 2.21, -2.06, 2.51], "structure": {"cell_A": [[5.637, 0.0, 0.0], [0.0, 5.733, 0.0], [0.0, 0.0, 40.32]], "symbols": "N N Mo Mo Mo Mo N N N N Mo Mo Mo Mo N N N N Mo Mo Mo Mo N N N N Mo Mo Mo Mo N N N N Mo Mo Mo Mo N N N N Mo Mo Mo Mo N N Cr Cr Cr Cr Cr Cr Cr Cr Cr Cr Cr Cr Cr Cr Cr Cr Cr Cr Cr Cr Cr Cr Cr Cr Cr Cr Cr Cr Cr Cr Cr Cr", "substrate_atoms": 48, "positions_from_the_learned_potential_A": [[4.26, 2.86, 7.17], [4.22, 5.73, 7.16], [5.54, 4.35, 7.91], [5.55, 1.38, 7.91], [2.9, 1.47, 7.93], [2.9, 4.26, 7.92], [1.39, 2.86, 8.39], [1.44, 5.73, 8.39], [4.24, 4.29, 9.47], [4.24, 1.43, 9.48], [2.78, 2.87, 10.17], [2.8, 5.72, 10.21], [0.05, 0.0, 10.21], [0.02, 2.86, 10.29], [1.44, 4.3, 11.08], [1.45, 1.43, 11.08], [4.29, 5.73, 11.89], [4.11, 2.87, 11.9], [0.01, 1.55, 12.68], [0.01, 4.18, 12.68], [2.83, 4.42, 12.82], [2.83, 1.32, 12.82], [1.28, 5.73, 13.58], [1.46, 2.87, 13.58], [4.27, 1.43, 14.41], [4.27, 4.3, 14.41], [2.83, 0.0, 15.1], [2.79, 2.87, 15.23], [5.61, 2.87, 15.23], [0.01, 0.0, 15.37], [1.44, 1.43, 16.03], [1.44, 4.31, 16.03], [4.3, 2.87, 16.89], [4.09, 0.0, 16.86], [5.64, 4.42, 17.64], [0.0, 1.31, 17.64], [2.82, 1.57, 17.71], [2.81, 4.17, 17.71], [1.28, 2.87, 18.41], [1.57, 0.0, 18.4], [4.17, 4.31, 19.36], [4.19, 1.43, 19.36], [2.68, 2.85, 20.13], [2.7, 0.02, 20.27], [5.34, 5.73, 20.4], [5.36, 2.88, 20.42], [1.22, 4.31, 20.61], [1.2, 1.43, 20.61], [2.68, 0.01, 33.16], [1.28, 1.44, 31.62], [2.68, 0.01, 30.09], [1.28, 1.44, 28.55], [2.68, 0.01, 27.02], [1.28, 1.44, 25.48], [2.68, 0.01, 23.95], [1.28, 1.44, 22.42], [5.5, 0.01, 33.16], [4.09, 1.44, 31.62], [5.5, 0.01, 30.09], [4.09, 1.44, 28.55], [5.5, 0.01, 27.02], [4.09, 1.44, 25.48], [5.5, 0.01, 23.95], [4.09, 1.44, 22.42], [2.68, 2.88, 33.16], [1.28, 4.31, 31.62], [2.68, 2.88, 30.09], [1.28, 4.31, 28.55], [2.68, 2.88, 27.02], [1.28, 4.31, 25.48], [2.68, 2.88, 23.95], [1.28, 4.31, 22.42], [5.5, 2.88, 33.16], [4.09, 4.31, 31.62], [5.5, 2.88, 30.09], [4.09, 4.31, 28.55], [5.5, 2.88, 27.02], [4.09, 4.31, 25.48], [5.5, 2.88, 23.95], [4.09, 4.31, 22.42]], "relaxed_positions_A": [[4.26, 2.86, 7.17], [4.22, 5.73, 7.16], [5.54, 4.35, 7.91], [5.55, 1.38, 7.91], [2.9, 1.47, 7.93], [2.9, 4.26, 7.92], [1.39, 2.86, 8.39], [1.44, 5.73, 8.39], [4.24, 4.29, 9.47], [4.24, 1.43, 9.48], [2.78, 2.87, 10.17], [2.8, 5.72, 10.21], [0.05, 0.0, 10.21], [0.02, 2.86, 10.29], [1.44, 4.3, 11.08], [1.45, 1.43, 11.08], [4.29, 5.73, 11.89], [4.11, 2.87, 11.9], [0.01, 1.55, 12.68], [0.01, 4.18, 12.68], [2.83, 4.42, 12.82], [2.83, 1.32, 12.82], [1.28, 5.73, 13.58], [1.46, 2.87, 13.58], [4.27, 1.43, 14.41], [4.27, 4.3, 14.41], [2.83, 0.0, 15.1], [2.79, 2.87, 15.23], [5.61, 2.87, 15.23], [0.01, 0.0, 15.37], [1.47, 1.43, 16.06], [1.47, 4.3, 16.06], [4.26, 2.87, 16.9], [4.1, 0.0, 16.89], [5.65, 4.41, 17.61], [0.01, 1.32, 17.61], [2.83, 1.53, 17.83], [2.83, 4.2, 17.83], [1.29, 2.87, 18.46], [1.49, 0.0, 18.43], [4.29, 4.3, 19.38], [4.29, 1.44, 19.38], [2.68, 2.87, 20.14], [2.69, 0.0, 20.16], [5.4, 5.74, 20.47], [5.43, 2.87, 20.49], [1.28, 4.31, 20.72], [1.27, 1.43, 20.72], [2.66, 0.01, 32.97], [1.25, 1.44, 31.43], [2.66, 0.01, 29.9], [1.25, 1.44, 28.36], [2.66, 0.01, 26.89], [1.24, 1.44, 25.42], [2.66, 0.01, 23.92], [1.25, 1.44, 22.57], [5.48, 0.01, 32.97], [4.07, 1.44, 31.43], [5.48, 0.01, 29.9], [4.07, 1.44, 28.36], [5.48, 0.01, 26.89], [4.07, 1.44, 25.39], [5.46, 0.01, 23.88], [4.05, 1.44, 22.35], [2.66, 2.87, 32.97], [1.25, 4.31, 31.43], [2.66, 2.87, 29.9], [1.25, 4.31, 28.36], [2.66, 2.87, 26.89], [1.24, 4.31, 25.42], [2.66, 2.87, 23.92], [1.25, 4.31, 22.57], [5.48, 2.87, 32.97], [4.07, 4.31, 31.43], [5.48, 2.87, 29.9], [4.07, 4.31, 28.36], [5.48, 2.87, 26.88], [4.07, 4.31, 25.39], [5.46, 2.87, 23.87], [4.05, 4.31, 22.35]], "largest_force_eV_per_A": 0.056}, "notes_on_the_results": {"warnings": ["Alone, the slab of MoN has rearranged, moving an atom of N by 1.3 Å. Its bare levels are that slab's, and the work is measured against it.", "The method joins the film to the table's slab again only where under 0.5 J/m² of work is left, so this joined cell is the search's own, and may not be the lowest. A lower one would have a higher work, and could have another line-up and dipole.", "The comparison with measurements had each search's own bare slabs and joined cell, so it doesn't test a work that is found this way."]}, "run_times": ["structure search with the learned potential PET-MAD and D3 (80 atoms): 159 s on 16 vCPUs (AMD EPYC).", "r²SCAN+rVV10 relaxation of a slab in our DFT code, 5 runs (32 to 80 atoms): 96 to 727 s each on 16 vCPUs (AMD EPYC, Intel Xeon).", "r²SCAN+rVV10 single point of a slab in our DFT code, 5 runs (32 to 80 atoms): 37 to 393 s each on 16 vCPUs (AMD EPYC, Intel Xeon).", "r²SCAN+rVV10 single point of the table's slab in our DFT code (48 atoms): 37 s on 16 vCPUs (AMD EPYC)."]}